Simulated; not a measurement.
{"formula": "Mg3Sn(CO3)4", "space_group": "R32", "property": "Seebeck coefficient against doping and temperature", "of": {"carriers": "holes"}, "method": {"name": "Boltzmann equation at a constant relaxation time, on r²SCAN's bands with spin–orbit coupling", "program": "The DFT code and BoltzTraP2 26.3.1", "known_error": "In our only tests with gaps over 1 eV in r²SCAN, on three oxides and TiCoSb, whose gaps reach 2.2 eV, it fell short of all 14 measured coefficients, typically by a third."}, "notes": ["BoltzTraP2 interpolated the bands from 115 k-points that symmetry leaves distinct, and misses further points near the edges by about 1 meV.", "Each mass is that of one parabolic band with as many holes and the same conductivity or Seebeck coefficient.", "The values without an axis are for grains of all orientations side by side.", "While one sign of carrier conducts, the coefficient depends on how the relaxation time changes with energy, and not on its length. The second set of values has scattering in proportion to the density of states, which in doped crystals missed measurements by more, nearly always falling short, and sometimes had the wrong sign.", "Doping only moves the Fermi level in the static crystal's bands, which is crude at 10²¹ per cm³. Phonon drag and polarons are left out, and whether the crystal can be so doped or so heated isn't calculated.", "The remaining notes are on the crystal's structure and ground state.", "The gap in r²SCAN is typically 20 to 30% too narrow, by our tests.", "With spin–orbit coupling a gap in r²SCAN is usually too narrow, so it needn't be nearer the real one than the gap without."], "caution": "Some of these results are doubtful; see the notes after them.", "values": {"net_doping_per_cm3": [1e+18, 1e+19, 1e+20, 1e+21], "seebeck_coefficient_microvolt_per_K": {"300 K": [754, 555, 358, 164], "600 K": [802, 604, 405, 205], "900 K": [817, 618, 419, 217]}, "seebeck_coefficient_with_scattering_by_density_of_states_microvolt_per_K": {"300 K": [725, 527, 332, 164], "600 K": [840, 642, 445, 255], "900 K": [879, 681, 482, 285]}, "seebeck_coefficient_by_axis_microvolt_per_K": {"a": {"300 K": [764, 566, 368, 174], "600 K": [810, 612, 413, 212], "900 K": [822, 624, 425, 222]}, "c": {"300 K": [735, 536, 339, 145], "600 K": [784, 586, 387, 187], "900 K": [802, 603, 405, 203]}}, "conductivity_over_relaxation_time_1e18_per_ohm_m_s": {"300 K": [0.0048, 0.048, 0.48, 4.4], "600 K": [0.004, 0.04, 0.4, 3.8], "900 K": [0.0036, 0.036, 0.36, 3.4]}, "conductivity_over_relaxation_time_by_axis_1e18_per_ohm_m_s": {"a": {"300 K": [0.0046, 0.046, 0.46, 4.5], "600 K": [0.0042, 0.042, 0.42, 4.1], "900 K": [0.0038, 0.038, 0.38, 3.7]}, "c": {"300 K": [0.0051, 0.051, 0.5, 4.4], "600 K": [0.0037, 0.037, 0.37, 3.4], "900 K": [0.003, 0.03, 0.3, 2.8]}}, "fermi_level_below_the_valence_band_top_eV": {"300 K": [-0.17, -0.11, -0.05, 0.02], "600 K": [-0.38, -0.26, -0.14, -0.01], "900 K": [-0.61, -0.43, -0.25, -0.06]}, "conductivity_mass_in_electron_masses": {"300 K": [5.9, 5.9, 5.9, 6.3], "600 K": [7.0, 7.0, 7.0, 7.3], "900 K": [7.9, 7.9, 7.9, 8.2]}, "seebeck_mass_in_electron_masses": {"300 K": [7.5, 7.5, 7.5, 7.0], "600 K": [5.5, 5.5, 5.4, 5.0], "900 K": [4.1, 4.1, 4.0, 3.7]}, "highest_power_factor_over_relaxation_time_1e10_W_per_m_K2_s": {"300 K": 12, "600 K": 16, "900 K": 16}, "doping_at_that_power_factor_per_cm3": {"300 K": 9e+20, "600 K": 1e+21, "900 K": 1e+21}, "seebeck_coefficient_at_that_power_factor_microvolt_per_K": {"300 K": 174, "600 K": 205, "900 K": 217}, "gap_of_these_bands_eV": 4.18}, "structure": {"cell": {"a": 9.58, "c": 7.885}, "sites": [["Mg", "9d", 0.5465, 0, 0], ["Sn", "3a", 0, 0, 0], ["C", "3b", 0, 0, 0.5], ["C", "9e", 0.4536, 0, 0.5], ["O", "9e", 0.5884, 0, 0.5], ["O", "9e", 0.8655, 0, 0.5], ["O", "18f", 0.0113, 0.2122, 0.1902]], "relaxed_in": "r²SCAN", "starting_structure": "a calculated one from the Alexandria database"}, "ground_state": {"method": "r²SCAN", "program": "dft", "energy_above_hull_meV_per_atom": 59, "magnetic_order": "none"}, "notes_on_the_results": {"notes": ["The holes are so heavy that they may hop rather than move in bands, which the calculation assumes.", "The bands have a gap of 4.18 eV, against a gap of 4.36 eV without spin–orbit coupling.", "Within 0.3 eV of their top, the valence bands have maxima at a point near k = (0, 1, 0.04) (2 valleys). Here k is in the reciprocal axes of the conventional cell. Valleys with a barrier of under 15 meV between them count as one.", "The highest power factor is sought among the dopings of 10¹⁷ to 10²¹ per cm³ that give the coefficient the carriers' own sign, and leave the Fermi level within 0.5 eV of the gap. At 600 and 900 K it is still rising at one of those limits."]}, "run_times": {"this_property": ["r²SCAN+SOC single point with band energies, 2 runs (20 atoms, 54 k-points): 18 s (bands at 29 k-points) and 52 s (bands at 114 k-points) on 16 vCPUs.", "BoltzTraP2, band interpolation and Boltzmann transport (20 atoms, 12 bands, 115 irreducible k-points): 7 s on 4 vCPUs (Intel Xeon).", "BoltzTraP2, band interpolation and search for valleys (20 atoms, 12 bands, 115 irreducible k-points): 3 s on 4 vCPUs (Intel Xeon).", "Together these used 19 vCPU-minutes."]}}